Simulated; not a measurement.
{"formula": "Bi4Se5S", "space_group": "C2/m", "property": "refractive index and optical absorption", "method": {"name": "r²SCAN+rVV10 by independent particles, moved to HSE06's gap, without excitons, local fields, phonons or spin–orbit coupling", "program": "dft", "known_error": "In our test on PbTe, whose gap spin–orbit coupling nearly closes, this method falsely made it a solar cell of 28% efficiency."}, "notes": ["If p, d or f levels of Bi form a band edge, spin–orbit coupling mixes them, which can brighten a weak or forbidden transition, though not one that parity forbids, and can shrink the spread between polarisations.", "The onsets share the error of HSE06's gap. In our tests on 56 compounds of Tl, Pb or Bi, HSE06 without spin–orbit coupling missed the measured gap by 0.5 eV on average, and was usually too wide.", "Coordinates of k are in the reciprocal axes of the conventional cell.", "The remaining notes are on the crystal's structure and ground state.", "Without spin–orbit coupling, the gap in r²SCAN+rVV10 of a compound of Pb, Bi or Po can be far wider than the real one, as it is in PbTe and Bi₂Te₃.", "With spin–orbit coupling a gap in r²SCAN+rVV10 is usually too narrow, so it needn't be nearer the real one than the gap without."], "caution": "Some of these results are doubtful; see the notes after them.", "structure": {"cell": {"a": 18.18, "b": 4.14, "c": 8.152, "beta": 104.35}, "sites": [["Bi", "4i", 0.1759, 0, 0.591], ["Bi", "4i", 0.485, 0, 0.2377], ["Se", "2a", 0, 0, 0], ["Se", "4i", 0.3333, 0, 0.6702], ["Se", "4i", 0.3331, 0, 0.156], ["S", "2c", 0, 0, 0.5]], "relaxed_in": "r²SCAN+rVV10", "starting_structure": "a calculated one from the Alexandria database"}, "values": {"refractive_index_at_long_wavelengths": 4.12, "electronic_permittivity": 17.0, "refractive_index_at_589_nm": 4.54, "refractive_index_at_589_nm_by_polarisation": {"at 31° from c": 4.32, "along b": 4.6, "at 16° from a": 4.71}, "birefringence_at_long_wavelengths": 0.582, "birefringence_at_589_nm": 0.398, "abbe_number": null, "onset_of_direct_absorption_at_1_per_μm_eV": 1.07, "onset_above_band_gap_eV": 0.57, "onset_of_direct_absorption_at_10_per_μm_eV": 1.36, "direct_absorption_at_589_nm_per_μm": 43, "efficiency_of_an_ideal_solar_cell_0.5_μm_thick_by_direct_absorption_percent": 10.3}, "ground_state": {"method": "r²SCAN+rVV10", "program": "dft", "energy_above_hull_meV_per_atom": 87, "magnetic_order": "none"}, "notes_on_the_results": {"notes": ["Spin–orbit coupling takes much of HSE06's gap, so this spectrum, which lacks it, may be far from the real one.", "Every transition is moved up by 0.25 eV, which makes the least direct gap 0.75 eV, as in HSE06. The band gap in HSE06 is 0.51 eV, and without phonons nothing is absorbed between the two.", "The transition across r²SCAN+rVV10's least direct gap, at the zone-boundary point k = (1, 0, 0), is weak: its Kane energy 2|p|²/m is 0.09 eV, as a mean over polarisations. The first transition at that point whose mean Kane energy is 1 eV or more lies 1.01 eV higher.", "Direct absorption that is under 1 per μm, but can still matter in a thick piece, begins at the least direct gap of 0.75 eV.", "Some polarisation reaches 1 per μm at 1.01 eV, and at 1.09 eV all of them do, a spread of 0.08 eV. The first polarisation lies along a and the last at 31° from c, 76° apart.", "Up to 8 eV, the mean ε₂, smoothed, has a peak of 22 at 2.9 eV.", "Light of 589 nm lies above the direct gap, so the index there is the real part of a complex one, which we haven't tested and which can change fast with the wavelength. The mean index doesn't rise from 656 nm to 486, where it is 5.04 and 4.14, so it has no Abbe number.", "Sunlight (AM1.5G) offers 66.6 mA/cm² above the band gap of 0.51 eV, of which a film 500 nm thick on a mirror, with no reflection at its front, absorbs 47.1 by direct transitions. With only the radiative loss of a perfect absorber with that gap, a film's efficiency would be 10.3%.", "Spin–orbit coupling, which is left out, narrows the least direct gap by 0.46 eV, and may move the onsets by as much. A solar cell's efficiency could be far from this one.", "Spin–orbit coupling may invert these bands, which would make this spectrum's edge false."]}, "run_times": {"this_property": ["HSE06 single point with band energies, 2 runs (10 atoms, 80 k-points): 56 s (bands at 5 k-points) and 58 s (bands at 7 k-points) on 16 vCPUs (AMD EPYC).", "r²SCAN+rVV10 single point with independent-particle optics, 2 runs (10 atoms, 135 k-points): 16 s (1 k-point for the optics, 17 empty bands) and 6.2 min (53 empty bands) on 16 vCPUs (AMD EPYC).", "Together these used 2.2 vCPU-hours."]}}